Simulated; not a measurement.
{"formula": "Ba3Ca2Si2N6", "space_group": "C2/c", "property": "point defect", "of": {"defect": "Si vacancy"}, "method": {"name": "HSE06 supercell at one k-point, with the atoms held where r²SCAN left them after a search in PBEsol, and corrected for its size", "program": "VASP 6.6.1, with our DFT code for the band gap and the permittivities, and pydefect 0.10.1 for the correction"}, "notes": ["Charges from +4 to −4 were calculated, in a supercell of 78 atoms whose images lie 10.1 Å apart. There, at one mean-value k-point, away from Γ, VASP relaxed 78 defect structures with PBEsol, and then, with r²SCAN, the best at each charge that the defect held. A relaxation stops, often at its first step in the second functional, once it is predicted to gain under 4 meV more in the first or 8 meV in the second, and that gain is counted. One that runs out of steps may have up to 50 meV left. The size correction (after Kumagai and Oba) uses a static permittivity of 16.4 to 19.9 by axis.", "Each charge's spin was chosen at a k-point that splits degenerate levels, and in PBEsol unless another came close there, so a higher one may be the true one. Only the nearest neighbours are listed, so longer bonds may be left out.", "The remaining notes are on the crystal's structure and ground state.", "The gap in r²SCAN is typically 20 to 30% too narrow, by our tests."], "caution": "Some of these results are doubtful; see the notes after them.", "values": {"host_band_gap_eV": 2.63, "stable_charges": null, "transition_levels": [{"charges": "+4/+2", "above_valence_band_eV": 0.07, "below_conduction_band_eV": 2.57}, {"charges": "+2/+1", "above_valence_band_eV": 1.57, "below_conduction_band_eV": 1.06}, {"charges": "+1/-1", "above_valence_band_eV": null, "below_conduction_band_eV": null}, {"charges": "-1/-2", "above_valence_band_eV": 2.08, "below_conduction_band_eV": 0.55}, {"charges": "-2/-4", "above_valence_band_eV": 2.25, "below_conduction_band_eV": 0.39}]}, "structure": {"cell": {"a": 10.06, "b": 6.833, "c": 13.288, "beta": 101.51}, "sites": [["Ba", "4e", 0, 0.0964, 0.25], ["Ba", "8f", 0.0599, 0.2373, 0.9923], ["Ca", "8f", 0.152, 0.4406, 0.7174], ["Si", "8f", 0.221, 0.3511, 0.4205], ["N", "8f", 0.0637, 0.4535, 0.3707], ["N", "8f", 0.1671, 0.1036, 0.6613], ["N", "8f", 0.2126, 0.0908, 0.4461]], "relaxed_in": "r²SCAN", "starting_structure": "a calculated one from the Materials Project"}, "ground_state": {"method": "r²SCAN", "program": "our DFT code", "energy_above_hull_meV_per_atom": 0, "magnetic_order": "none"}, "notes_on_the_results": {"notes": ["VASP then ran HSE06 on nine of the defect's structures and on the perfect cell, with the atoms held. Those are the states that were stable in r²SCAN or might become so, and the hybrid hasn't tested any other charge. The valence-band top is the perfect cell's highest level, moved by r²SCAN's step from its k-point to the true top, and the gap of 2.6 eV is HSE06's by our DFT code.", "The study in r²SCAN has these doubts. The closed shell at a charge of 0 came out unstable beside a stable open one, from whose structure it wasn't started. So a lower form or spin of it may have been missed, and its energy and levels aren't settled. That charge may be the lowest in mid-gap, so the energy there isn't settled. The hybrid ran only on its structures, so a level beside a charge of 0 isn't settled here either.", "As the Fermi level rises through the gap, the defect's charge seems to go from +4 to +2, then +1, then −1, then −2, then −4. (+4/+2) lies 0.07 eV above the valence-band top and 2.57 eV below the conduction-band bottom. It takes more than one electron at once (negative U), and there the charge +3 lies 0.72 eV higher. (+2/+1) lies 1.57 eV above the valence-band top and 1.06 eV below the conduction-band bottom. (+1/−1) isn't settled, and came out 1.80 eV above the valence-band top and 0.84 eV below the conduction-band bottom. It takes more than one electron at once (negative U), and there the charge 0 lies 0.34 eV higher. (−1/−2) lies 2.08 eV above the valence-band top and 0.55 eV below the conduction-band bottom. (−2/−4) lies 2.25 eV above the valence-band top and 0.39 eV below the conduction-band bottom. It takes more than one electron at once (negative U), and there the charge −3 lies 0.33 eV higher.", "Counting from the valence-band top, the study from r²SCAN's energies, in the same gap, has (+4/+2) at 0.01 eV; (+2/+1) at 1.52 eV; (+1/−1) at 1.71 eV; (−1/−2) at 2.13 eV; (−2/−4) at 2.14 eV. Not all of that study's levels are settled.", "At a charge of −4, its 4 nearest N (at first 1.74 to 1.82 Å away) move about 0.45 Å outwards. At a charge of −2, with two unpaired electrons and 53% of the atoms' spin on two N, one N atom nearby moves 2.6 Å, into the empty site, and then has 1 N at 1.33 Å. At a charge of −1, with one unpaired electron and 70% of the atoms' spin on two N, one N atom nearby moves 2.3 Å, into the empty site, and then has 1 N at 1.28 Å. At a charge of +1, with one unpaired electron and 61% of the atoms' spin on four Ba, two N and one Ca, one N atom nearby moves 2.2 Å, into the empty site, and then has 2 N at 1.32 to 1.35 Å. At a charge of +2, one N atom nearby moves 2.1 Å, into the empty site, and then has 2 N at 1.32 Å.", "At a charge of +1, HSE06 leaves a force of 1.3 eV/Å, net of any in the perfect cell, on an atom, so that state might gain up to some tenths of an eV by relaxing.", "At a charge of −2 or above, the vacancy's holes can bond the anions around it in many ways. So further starting structures brought those anions together, or moved one towards the empty site. The most promising new structures, if any, were also relaxed in r²SCAN, and count where it finds them clearly lower. A still lower one isn't ruled out. That near the valence-band top, and at so high a charge, (+4/+2) may not lie in the gap at all, given the error of the correction for the cell's size.", "In r²SCAN another spin lay about as low at a charge of −1. The hybrid wasn't run with that spin, so such a charge may be more stable than it seems here.", "HSE06 often makes so wide a gap too narrow, by a few tenths of an eV or, in the widest, by over 2 eV, so levels may lie further from one edge or both than is given, and one just inside the true gap may be missed."], "on_the_method": {"known_error": "This sort of defect wasn't checked systematically, but donors' levels deeper than 0.1 eV were 0.3 eV from measured ones on average, and anion vacancies' 0.5 eV."}}, "run_times": {"this_property": ["Our DFT code, r²SCAN single point (26 atoms, 24 k-points): 15 s on 4 vCPUs (AMD EPYC).", "Our DFT code, HSE06 single point with band energies (26 atoms, 30 k-points, bands at 2 k-points): 3.7 min on 16 vCPUs (AMD EPYC).", "Our DFT code, r²SCAN single point with band energies (26 atoms, 42 k-points, bands at 4 k-points): 9 s on 16 vCPUs (AMD EPYC).", "Our DFT code, r²SCAN DFPT Γ-point phonons, permittivity and Born charges with their ground state (26 atoms, 36 k-points, further k-points of its own for the field's response): 2.3 min on 16 vCPUs (AMD EPYC).", "pydefect, finite-size charge corrections, 88 runs: 2 to 4 s each on 4 vCPUs, summing to 3.4 min.", "Its runs, timed or not, include those on the perfect crystal, and the semilocal search for the defect's structures."]}}